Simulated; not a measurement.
{"formula": "CaNi(SO4)2", "space_group": "C2/m", "property": "phonon spectrum", "method": {"name": "harmonic phonons by finite displacements in r²SCAN+U", "program": "Our DFT code for the forces and phonopy 4.13 for the dynamical matrices, with our own scripts for the force constants, their interpolation and the sums", "known_error": "In our tests of r²SCAN, 11 of 136 crystals with a measured structure had an imaginary mode, and in 7 crystals whose lowest mode was at 20i to 73i cm⁻¹, VASP's lay within 9 cm⁻¹ of it. Those tests had phonopy's usual interpolation, and not this one, which hasn't been tested against measurement. It's least sure for the softest sound waves, which it can make too stiff or too soft, above all in layers, chains or molecules."}, "notes": ["The force constants are from frozen waves at 8 distinct wavevectors, on a superlattice that is at least 9 Å across. One 10.5 Å across wasn't run, since it might have passed our limits on one calculation's memory, time or number of runs.", "Its magnetic state has less symmetry than its space group, as has any distortion that comes with it, which can split modes, and where it makes two kinds of one named point, the softer is listed.", "The LO–TO splitting is from Born charges and ε∞ found by perturbation theory in our DFT code with PBEsol+U, on the crystal as relaxed in PBEsol+U, with a U of 6.2 eV on Ni, so the longitudinal modes and the highest frequency are less sure than the rest.", "The optical frequencies at Γ are without the shift of the longitudinal modes.", "The zone's boundary is listed only where a wave doubles the cell.", "A negative frequency is an imaginary one.", "Wavevectors q are in the reciprocal axes of the conventional cell.", "The remaining notes are on the crystal's structure and ground state.", "In our tests on oxides of divalent Mn or Ni, the gap in r²SCAN with a U was mostly too narrow, by up to 1.8 eV.", "r²SCAN+U can choose the wrong magnetic order, or give one to a crystal that really has none."], "caution": "Some of these results are doubtful; see the notes after them.", "values": {"has_imaginary_modes": true, "most_imaginary_frequency_cm-1": -64, "most_imaginary_at": "q = (0, 0, 1/2)", "highest_frequency_cm-1": 1276, "optical_frequencies_at_gamma_cm-1": [-27, 138, 141, 146, 147, 171, 185, 190, 217, 231, 248, 264, 286, 306, 334, 442, 456, 488, 493, 591, 594, 595, 595, 665, 682, 991, 997, 1018, 1025, 1101, 1118, 1192, 1256], "highest_longitudinal_frequency_at_gamma_cm-1": 1276, "frequencies_at_zone_boundary_cm-1": {"q = (0, 0, 1/2)": [-64, 71, 91, 100, 108, 120, 127, 134, 186, 188, 199, 210, 246, 249, 257, 264, 352, 352, 446, 454, 490, 490, 592, 593, 594, 595, 681, 690, 993, 995, 1017, 1026, 1117, 1117, 1258, 1265], "q = (1, 0, 1/2)": [-45, 98, 98, 131, 147, 147, 160, 170, 186, 188, 215, 218, 223, 238, 240, 272, 283, 309, 443, 463, 480, 505, 592, 593, 596, 602, 672, 684, 999, 1000, 1026, 1036, 1127, 1179, 1232, 1234], "q = (1, 0, 0)": [38, 52, 105, 123, 135, 147, 152, 178, 187, 203, 209, 215, 232, 249, 252, 259, 277, 313, 445, 459, 476, 509, 586, 597, 601, 602, 675, 680, 999, 1001, 1027, 1035, 1147, 1156, 1233, 1240], "q = (1/2, 1/2, 0)": [50, 91, 109, 124, 137, 138, 169, 183, 186, 195, 212, 229, 244, 250, 266, 269, 292, 318, 441, 443, 492, 508, 586, 595, 601, 606, 661, 683, 986, 987, 1051, 1083, 1111, 1163, 1214, 1238], "q = (1/2, 1/2, 1/2)": [77, 81, 121, 125, 136, 156, 158, 182, 188, 196, 215, 219, 243, 252, 259, 268, 279, 321, 441, 443, 501, 501, 587, 594, 599, 602, 672, 676, 985, 987, 1064, 1076, 1121, 1137, 1213, 1246]}, "dispersion_cm-1": {"(ζ, 0, 0)": {"ζ = 0": [-27, 0, 0, 0, 138, 141, 147, 147, 171, 190, 199, 217, 231, 264, 277, 296, 306, 347, 442, 464, 488, 493, 594, 595, 595, 602, 666, 682, 997, 999, 1018, 1025, 1118, 1144, 1248, 1256], "ζ = 1/2*": [25, 58, 72, 106, 130, 136, 151, 163, 176, 192, 200, 208, 231, 266, 271, 274, 298, 323, 450, 457, 478, 504, 587, 596, 600, 602, 665, 687, 998, 1002, 1021, 1032, 1130, 1153, 1236, 1251], "ζ = 1": [38, 52, 105, 123, 135, 147, 152, 178, 187, 203, 209, 215, 232, 249, 252, 259, 277, 313, 445, 459, 476, 509, 586, 597, 601, 602, 675, 680, 999, 1001, 1027, 1035, 1147, 1156, 1233, 1240]}, "(0, ζ, 0)": {"ζ = 0": [0, 0, 0, 59, 138, 141, 146, 147, 171, 185, 190, 217, 248, 264, 286, 306, 316, 334, 442, 456, 488, 493, 591, 594, 595, 601, 665, 682, 991, 997, 1018, 1101, 1118, 1161, 1192, 1256], "ζ = 1/2*": [66, 103, 108, 132, 133, 147, 160, 172, 191, 196, 216, 235, 238, 250, 265, 279, 280, 315, 436, 449, 491, 509, 580, 589, 601, 613, 666, 677, 985, 989, 1053, 1097, 1118, 1154, 1212, 1233], "ζ = 1": [38, 52, 105, 123, 135, 147, 152, 178, 187, 203, 209, 215, 232, 249, 252, 259, 277, 313, 445, 459, 476, 509, 586, 597, 601, 602, 675, 680, 999, 1001, 1027, 1035, 1147, 1156, 1233, 1240]}, "(0, 0, ζ)": {"ζ = 0": [-27, 0, 0, 0, 138, 141, 147, 149, 171, 190, 195, 217, 231, 253, 264, 305, 306, 364, 442, 457, 488, 493, 592, 594, 595, 595, 682, 687, 991, 997, 1018, 1025, 1117, 1118, 1256, 1261], "ζ = 1/4*": [-50, 42, 53, 66, 125, 133, 140, 152, 174, 183, 197, 221, 237, 250, 264, 273, 334, 361, 444, 456, 488, 492, 592, 594, 594, 595, 681, 689, 991, 996, 1017, 1026, 1117, 1118, 1257, 1263], "ζ = 1/2": [-64, 71, 91, 100, 108, 120, 127, 134, 186, 188, 199, 210, 246, 249, 257, 264, 352, 352, 446, 454, 490, 490, 592, 593, 594, 595, 681, 690, 993, 995, 1017, 1026, 1117, 1117, 1258, 1265]}}, "density_of_states": {"bin_width_cm-1": 100, "percent_of_modes": [7, 21, 18, 3, 9, 10, 9, 0, 0, 5, 6, 6, 6], "percent_imaginary": 0.4}, "mean_frequency_cm-1": null, "zero_point_energy_meV_per_atom": null, "vibrational_entropy_J_per_K_mol_atoms": null, "isochoric_heat_capacity_J_per_K_mol_atoms": null}, "structure": {"cell": {"a": 7.978, "b": 5.217, "c": 6.996, "beta": 92.4}, "sites": [["Ca", "2a", 0, 0, 0], ["Ni", "2c", 0, 0, 0.5], ["S", "4i", 0.3636, 0, 0.7251], ["O", "4i", 0.248, 0, 0.5589], ["O", "4i", 0.2827, 0, 0.91], ["O", "8j", 0.0272, 0.2667, 0.2799]], "relaxed_in": "r²SCAN+U (U = 2.4 eV on Ni)", "starting_structure": "a calculated one from the Alexandria database"}, "ground_state": {"method": "r²SCAN+U", "program": "our DFT code", "energy_above_hull_meV_per_atom": 15, "magnetic_order": "antiferromagnetic"}, "notes_on_the_results": {"notes": ["For the interpolation, each force constant, apart from the dipoles' part, which is summed by Ewald's method, is shared among its pair's periodic images, with weights that fall as the seventh power of their distance, and the shares are then adjusted to meet Born and Huang's conditions of rotational invariance and zero stress. That leaves the modes at the superlattice's own wavevectors as they were calculated.", "There are imaginary modes at 3 of the 8 wavevectors that were calculated. The lowest calculated mode is 64i cm⁻¹ at q = (0, 0, 1/2). It has 65% of its kinetic energy on O and 35% on Ca. So the crystal would distort at 0 K, unless zero-point motion prevents it. Heat can make such a structure stable, which harmonic phonons can't show.", "The sums over the modes don't count as values, since they need every mode to be real. With every imaginary mode, which is 0.4% of all, taken as a real one of the same size, the sums over the zone give a mean frequency of 496 cm⁻¹, a zero-point energy of 92.2 meV per atom, and at 298 K an entropy of 17.5 and a heat capacity of 16.2 J/(K·mol of atoms). The lowest gap in the spectrum runs from 365 to 436 cm⁻¹.", "The forces are those of its calculated antiferromagnetic order at 0 K.", "The dispersion's lines are in the reciprocal axes of the conventional cell, and run from Γ up to the wave that doubles the primitive cell. A point with * is interpolated, which is least sure for the lowest branches, and can make a real mode imaginary, or an imaginary one real. At ζ = 0 the longitudinal modes have their shift for that direction. On a superlattice under 10 Å across, a low mode with * can be off by half or more, as one was in our test of HfVGe. The moments make some equivalent directions unlike. Each line is only one of those, and its indices don't say which."]}, "run_times": {"this_property": ["Our DFT code, r²SCAN+U single point, 178 runs (spin-polarised): from 10 s (24 atoms, 48 k-points) to 36 s (48 atoms, 24 k-points) on 16 vCPUs (AMD EPYC), summing to 66 min.", "Our DFT code, PBEsol+U single point (24 atoms, 32 k-points, spin-polarised): 22 s on 4 vCPUs (AMD EPYC).", "Our DFT code, PBEsol+U single point (24 atoms, 144 k-points, spin-polarised): 19 s on 16 vCPUs (AMD EPYC).", "Our DFT code, PBEsol+U relaxation (24 atoms, 32 k-points, spin-polarised, 6 steps): 13 s on 16 vCPUs (AMD EPYC).", "Our DFT code, PBEsol+U single point with band energies, 2 runs (24 atoms, 144 k-points, spin-polarised): 32 s (bands at 77 k-points) and 48 s (bands at 134 k-points) on 16 vCPUs (AMD EPYC).", "Our DFT code, PBEsol+U DFPT permittivity and Born charges with their ground state (24 atoms, 32 k-points, further k-points of its own for the field's response, spin-polarised): 33 s on 16 vCPUs (AMD EPYC).", "phonopy, phonon spectrum and thermal properties from given force constants (12 atoms): 22 s on 4 vCPUs (Intel Xeon).", "phonopy, phonon spectrum and thermal properties from given force constants (12 atoms): 31 s on 1 vCPU (Intel Xeon).", "phonopy, phonon density of states from given force constants (12 atoms): 12 s on 1 vCPU (Intel Xeon).", "phonopy, phonon dispersion from given force constants (12 atoms): 1 s on 1 vCPU (Intel Xeon).", "Together these used 18 vCPU-hours."]}}